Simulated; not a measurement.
{"formula": "SrHfS3", "space_group": "Pnma", "property": "point defect", "of": {"defect": "interstitial Sr"}, "method": {"name": "HSE06 supercell at one k-point, with the atoms held where r²SCAN left them after a search in PBEsol, and corrected for its size", "program": "VASP 6.6.1, with our DFT code for the band gap and the permittivities, and pydefect 0.10.1 for the correction", "known_error": "This sort of defect wasn't checked systematically, but donors' levels deeper than 0.1 eV were 0.3 eV from measured ones on average, and anion vacancies' 0.5 eV."}, "notes": ["Charges from +2 to 0 were calculated, in a supercell of 60 atoms whose images lie 9.8 Å apart. There, at one mean-value k-point, away from Γ, VASP relaxed six defect structures with PBEsol, and then, with r²SCAN, the best at each charge that the defect held. A relaxation stops, often at its first step in the second functional, once it is predicted to gain under 4 meV more in the first or 8 meV in the second, and that gain is counted. One that runs out of steps may have up to 50 meV left. The size correction (after Kumagai and Oba) uses a static permittivity of 36 to 40 by axis.", "Only its likeliest places were calculated, so a lower one may have been missed. Only the nearest neighbours are listed, so longer bonds may be left out.", "A shallow level's depth isn't the hybrid's own, since the model takes its mass and permittivity from the study in r²SCAN.", "The remaining notes are on the crystal's structure and ground state.", "The gap in r²SCAN is typically 20 to 30% too narrow, by our tests.", "With spin–orbit coupling a gap in r²SCAN is usually too narrow, so it needn't be nearer the real one than the gap without."], "caution": "Some of these results are doubtful; see the notes after them.", "structure": {"cell": {"a": 7.088, "b": 9.746, "c": 6.741}, "sites": [["Sr", "4c", 0.0768, 0.25, 0.4768], ["Hf", "4a", 0, 0, 0], ["S", "4c", 0.4823, 0.25, 0.5941], ["S", "8d", 0.1981, 0.548, 0.694]], "relaxed_in": "r²SCAN", "starting_structure": "a calculated one from the Materials Project"}, "values": {"host_band_gap_eV": 2.32, "stable_charges": [2, 1, 0], "further_charges_may_be_stable": true, "transition_levels": [{"charges": "+2/+1", "above_valence_band_eV": 2.31, "below_conduction_band_eV": 0.02, "kind": "shallow donor"}, {"charges": "+1/0", "above_valence_band_eV": 2.32, "below_conduction_band_eV": 0.0, "kind": "shallow donor"}]}, "ground_state": {"method": "r²SCAN", "program": "our DFT code", "energy_above_hull_meV_per_atom": 7, "magnetic_order": "none"}, "notes_on_the_results": {"notes": ["VASP then ran HSE06 on two of the defect's structures and on the perfect cell, with the atoms held. Those are the states that were stable in r²SCAN or might become so, and the hybrid hasn't tested any other charge. The valence-band top is the perfect cell's highest level, moved by r²SCAN's step from its k-point to the true top, and the gap of 2.3 eV is HSE06's by our DFT code. These values leave out spin–orbit coupling, which narrows the ground state's gap by 0.11 eV.", "As the Fermi level rises through the gap, the defect's charge goes from +2 to +1, then 0. (+2/+1) is shallow: no deeper state of its electron was found, and a hydrogen-like model with a calculated band mass of 0.45 free-electron masses binds it by roughly 0.017 eV. (+1/0) is shallow: no deeper state of its electron was found, and a hydrogen-like model with a calculated band mass of 0.45 free-electron masses binds it by under 0.01 eV. No negative state was found to be stable in the gap.", "Counting from the valence-band top, the study from r²SCAN's energies, in the same gap, has (+2/+1) shallow, about 0.017 eV from the conduction-band bottom by a hydrogen-like model; (+1/0) shallow, under 0.01 eV from the conduction-band bottom by a hydrogen-like model.", "At a charge of +2, it has 6 S at 2.72 to 3.07 Å and 1 Sr at 2.98 Å, and one Sr atom has moved 1.0 Å away from it.", "In HSE06 some of the charge is in a band at a charge of +1, so that state is left out.", "No run was made at a negative charge, since the search stops where PBEsol shows no level of the defect's own for more electrons, so such a state isn't ruled out.", "These further numbers aren't settled. A state at a charge of +1 isn't counted, since some of the charge is in a band. If it is counted, then by HSE06's own states, at +2 and +1, (+2/+1) lies 0.03 eV inside the conduction band. The energy of so spread an electron depends on the cell. At its one k-point, the perfect crystal's lowest empty level lies 0.42 eV above the conduction-band bottom, and the electron gains up to 0.09 eV by exchange with itself.", "The remaining notes are on the crystal's structure and ground state.", "The crystal lies 7 meV per atom above another structure of this formula, one from OQMD in space group Pnma too but with its atoms arranged differently."]}, "run_times": {"this_property": ["Our DFT code, r²SCAN single point (20 atoms, 24 k-points): 33 s on 4 vCPUs (AMD EPYC).", "Our DFT code, HSE06 single point with band energies (20 atoms, 24 k-points, bands at 5 k-points): 4.3 min on 16 vCPUs (AMD EPYC).", "Our DFT code, r²SCAN single point with band energies (20 atoms, 54 k-points, bands at 4 k-points): 37 s on 4 vCPUs (AMD EPYC).", "Our DFT code, r²SCAN DFPT Γ-point phonons, permittivity and Born charges with their ground state (20 atoms, 36 k-points, further k-points of its own for the field's response): 3.1 min on 16 vCPUs (AMD EPYC).", "pydefect, finite-size charge corrections, 7 runs: 2 to 3 s each on 4 vCPUs (AMD EPYC), summing to 17 s.", "Its runs, timed or not, include those on the perfect crystal, and the semilocal search for the defect's structures."]}}